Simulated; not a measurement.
{"series": "A free film of polar orthorhombic (Pca2₁) HfO2 with (100) faces, 4 layers of cations thick, at its crystal's own lattice, with both faces ended alike", "what_changes": "the ending", "about": "These values are gathered from the members' own records, and the series may have further members that aren't given here. A pair of members is compared in the methods that have both. The methods disagree on it if two put it in opposite orders, each by more than any stated margin, and it's otherwise too close to tell if one is within that margin. Signs are counted likewise. A percentage is null where the mean size is within the margin. Agreement between methods doesn't show that they're right.", "quantities": [{"quantity": "the film's gap, in eV", "methods_and_checks": [{"for": ["bare"], "about": "Single points, in VASP unless another code is named, on r²SCAN+rVV10 structures that the learned potential PET-MAD searched, at 0 K with static nuclei. One-shot HSE06 is HSE06's energy and levels on r²SCAN+rVV10's orbitals, without self-consistency. The crystals' ionisation energies in HSE06, one-shot or self-consistent, against 9 from photoemission on oxides and GaN: 7% off on average (our mark is 10%), and 3 are too large in size; the changes between them are 71% off (mark 50%), and 24 of 27 go the right way. This missed our marks. A search with twice the effort, from another seed, found a lower form, by over 0.02 J/m², in 0 of 40 bare films that keep their phase. The largest gain was 0.00 J/m², or 0% of their mean surface energy. The records give the forms so found, but a film with no such start may have missed as much. One-shot gaps are wider than self-consistent ones by 10% in TiO2, 32% in CeO2, and within 5% of them in our other compounds that had both."}, {"for": ["2 × (H2O taken up) on each face"], "about": "Single points, in VASP unless another code is named, on r²SCAN+rVV10 structures that the learned potential PET-MAD searched, at 0 K with static nuclei. One-shot HSE06 is HSE06's energy and levels on r²SCAN+rVV10's orbitals, without self-consistency. The crystals' ionisation energies in HSE06, one-shot or self-consistent, against 9 from photoemission on oxides and GaN: 7% off on average (our mark is 10%), and 3 are too large in size; the changes between them are 71% off (mark 50%), and 24 of 27 go the right way. This missed our marks. A search with twice the effort, from another seed, found a lower form, by over 0.02 J/m², in 3 of 34 films with an ending or moved ions that keep their phase. The largest gain was 0.09 J/m², or 8% of their mean surface energy. The records give the forms so found, but a film with no such start may have missed as much. With hydrogen on the faces, the levels depend on which of several nearly tied arrangements is lowest. In 33 of our first 94 watered films with several forms, those within 0.1 eV of each other differed by over 0.5 eV in the vacuum's step, and by up to 1.9 eV, or 30% of an ionisation energy. One-shot gaps are wider than self-consistent ones by 10% in TiO2, 32% in CeO2, and within 5% of them in our other compounds that had both."}, {"for": ["2 × (O replaced by 2 F) on each face"], "about": "Single points, in VASP unless another code is named, on r²SCAN+rVV10 structures that the learned potential PET-MAD searched, at 0 K with static nuclei. One-shot HSE06 is HSE06's energy and levels on r²SCAN+rVV10's orbitals, without self-consistency. The crystals' ionisation energies in HSE06, one-shot or self-consistent, against 9 from photoemission on oxides and GaN: 7% off on average (our mark is 10%), and 3 are too large in size; the changes between them are 71% off (mark 50%), and 24 of 27 go the right way. This missed our marks. A search with twice the effort, from another seed, found a lower form, by over 0.02 J/m², in 3 of 34 films with an ending or moved ions that keep their phase. The largest gain was 0.09 J/m², or 8% of their mean surface energy. The records give the forms so found, but a film with no such start may have missed as much. One-shot gaps are wider than self-consistent ones by 10% in TiO2, 32% in CeO2, and within 5% of them in our other compounds that had both."}], "members": [{"member": "bare", "r²SCAN+rVV10": 4.35, "one-shot HSE06": 5.6, "HSE06": 5.48}, {"member": "2 × (H2O taken up) on each face", "r²SCAN+rVV10": 5.14, "one-shot HSE06": 6.36, "HSE06": 6.28}, {"member": "2 × (O replaced by 2 F) on each face", "r²SCAN+rVV10": 5.19, "one-shot HSE06": 6.47, "HSE06": 6.38}], "agreement": {"margin": 0.05, "all methods": {"on_each_member's_sign": {"agree": 3, "disagree": 0}, "on_each_pair's_order": {"agree": 2, "disagree": 0, "too_close_to_tell": 1}}, "one-shot HSE06 against r²SCAN+rVV10": {"on_each_member's_sign": {"agree": 3, "disagree": 0}, "on_each_pair's_order": {"agree": 2, "disagree": 0, "too_close_to_tell": 1}, "mean_difference": 1.25, "mean_absolute_difference_as_percent_of_the_mean_size": 25.5, "mean_absolute_difference_in_changes_between_members_as_percent_of_their_mean_size": 7.1}, "HSE06 against r²SCAN+rVV10": {"on_each_member's_sign": {"agree": 3, "disagree": 0}, "on_each_pair's_order": {"agree": 2, "disagree": 0, "too_close_to_tell": 1}, "mean_difference": 1.15, "mean_absolute_difference_as_percent_of_the_mean_size": 23.6, "mean_absolute_difference_in_changes_between_members_as_percent_of_their_mean_size": 7.1}}}, {"quantity": "the crystal's ionisation energy through the film's faces, as their mean, in eV", "methods_and_checks": [{"for": ["bare"], "about": "Single points, in VASP unless another code is named, on r²SCAN+rVV10 structures that the learned potential PET-MAD searched, at 0 K with static nuclei. One-shot HSE06 is HSE06's energy and levels on r²SCAN+rVV10's orbitals, without self-consistency. The crystals' ionisation energies in HSE06, one-shot or self-consistent, against 9 from photoemission on oxides and GaN: 7% off on average (our mark is 10%), and 3 are too large in size; the changes between them are 71% off (mark 50%), and 24 of 27 go the right way. This missed our marks. A search with twice the effort, from another seed, found a lower form, by over 0.02 J/m², in 0 of 40 bare films that keep their phase. The largest gain was 0.00 J/m², or 0% of their mean surface energy. The records give the forms so found, but a film with no such start may have missed as much. One-shot gaps are wider than self-consistent ones by 10% in TiO2, 32% in CeO2, and within 5% of them in our other compounds that had both."}, {"for": ["2 × (H2O taken up) on each face"], "about": "Single points, in VASP unless another code is named, on r²SCAN+rVV10 structures that the learned potential PET-MAD searched, at 0 K with static nuclei. One-shot HSE06 is HSE06's energy and levels on r²SCAN+rVV10's orbitals, without self-consistency. The crystals' ionisation energies in HSE06, one-shot or self-consistent, against 9 from photoemission on oxides and GaN: 7% off on average (our mark is 10%), and 3 are too large in size; the changes between them are 71% off (mark 50%), and 24 of 27 go the right way. This missed our marks. A search with twice the effort, from another seed, found a lower form, by over 0.02 J/m², in 3 of 34 films with an ending or moved ions that keep their phase. The largest gain was 0.09 J/m², or 8% of their mean surface energy. The records give the forms so found, but a film with no such start may have missed as much. With hydrogen on the faces, the levels depend on which of several nearly tied arrangements is lowest. In 33 of our first 94 watered films with several forms, those within 0.1 eV of each other differed by over 0.5 eV in the vacuum's step, and by up to 1.9 eV, or 30% of an ionisation energy. One-shot gaps are wider than self-consistent ones by 10% in TiO2, 32% in CeO2, and within 5% of them in our other compounds that had both."}, {"for": ["2 × (O replaced by 2 F) on each face"], "about": "Single points, in VASP unless another code is named, on r²SCAN+rVV10 structures that the learned potential PET-MAD searched, at 0 K with static nuclei. One-shot HSE06 is HSE06's energy and levels on r²SCAN+rVV10's orbitals, without self-consistency. The crystals' ionisation energies in HSE06, one-shot or self-consistent, against 9 from photoemission on oxides and GaN: 7% off on average (our mark is 10%), and 3 are too large in size; the changes between them are 71% off (mark 50%), and 24 of 27 go the right way. This missed our marks. A search with twice the effort, from another seed, found a lower form, by over 0.02 J/m², in 3 of 34 films with an ending or moved ions that keep their phase. The largest gain was 0.09 J/m², or 8% of their mean surface energy. The records give the forms so found, but a film with no such start may have missed as much. One-shot gaps are wider than self-consistent ones by 10% in TiO2, 32% in CeO2, and within 5% of them in our other compounds that had both."}], "members": [{"member": "bare", "r²SCAN+rVV10": 7.94, "one-shot HSE06": 8.7, "HSE06": 8.69}, {"member": "2 × (H2O taken up) on each face", "r²SCAN+rVV10": 6.24, "one-shot HSE06": 6.99, "HSE06": 6.97}, {"member": "2 × (O replaced by 2 F) on each face", "r²SCAN+rVV10": 9.48, "one-shot HSE06": 10.24, "HSE06": 10.36}], "agreement": {"margin": 0.05, "all methods": {"on_each_member's_sign": {"agree": 3, "disagree": 0}, "on_each_pair's_order": {"agree": 3, "disagree": 0}}, "one-shot HSE06 against r²SCAN+rVV10": {"on_each_member's_sign": {"agree": 3, "disagree": 0}, "on_each_pair's_order": {"agree": 3, "disagree": 0}, "mean_difference": 0.757, "mean_absolute_difference_as_percent_of_the_mean_size": 9.6, "mean_absolute_difference_in_changes_between_members_as_percent_of_their_mean_size": 0.3}, "HSE06 against r²SCAN+rVV10": {"on_each_member's_sign": {"agree": 3, "disagree": 0}, "on_each_pair's_order": {"agree": 3, "disagree": 0}, "mean_difference": 0.787, "mean_absolute_difference_as_percent_of_the_mean_size": 10.0, "mean_absolute_difference_in_changes_between_members_as_percent_of_their_mean_size": 4.6}}}, {"quantity": "the mean surface stress, in N/m", "methods_and_checks": [{"for": ["bare"], "about": "Single points, in VASP unless another code is named, on r²SCAN+rVV10 structures that the learned potential PET-MAD searched, at 0 K with static nuclei. One-shot HSE06 is HSE06's energy and levels on r²SCAN+rVV10's orbitals, without self-consistency. It hasn't been checked against measurements. A search with twice the effort, from another seed, found a lower form, by over 0.02 J/m², in 0 of 40 bare films that keep their phase. The largest gain was 0.00 J/m², or 0% of their mean surface energy. The records give the forms so found, but a film with no such start may have missed as much."}, {"for": ["2 × (H2O taken up) on each face", "2 × (O replaced by 2 F) on each face"], "about": "Single points, in VASP unless another code is named, on r²SCAN+rVV10 structures that the learned potential PET-MAD searched, at 0 K with static nuclei. One-shot HSE06 is HSE06's energy and levels on r²SCAN+rVV10's orbitals, without self-consistency. It hasn't been checked against measurements. A search with twice the effort, from another seed, found a lower form, by over 0.02 J/m², in 3 of 34 films with an ending or moved ions that keep their phase. The largest gain was 0.09 J/m², or 8% of their mean surface energy. The records give the forms so found, but a film with no such start may have missed as much."}], "members": [{"member": "bare", "r²SCAN+rVV10": 1.15}, {"member": "2 × (H2O taken up) on each face", "r²SCAN+rVV10": -0.39}, {"member": "2 × (O replaced by 2 F) on each face", "r²SCAN+rVV10": -0.07}]}, {"quantity": "the polar shift in the film's middle, as a percentage of the crystal's", "methods_and_checks": [{"for": ["bare"], "about": "Single points, in VASP unless another code is named, on r²SCAN+rVV10 structures that the learned potential PET-MAD searched, at 0 K with static nuclei. One-shot HSE06 is HSE06's energy and levels on r²SCAN+rVV10's orbitals, without self-consistency. It hasn't been checked against measurements. A search with twice the effort, from another seed, found a lower form, by over 0.02 J/m², in 0 of 40 bare films that keep their phase. The largest gain was 0.00 J/m², or 0% of their mean surface energy. The records give the forms so found, but a film with no such start may have missed as much."}, {"for": ["2 × (H2O taken up) on each face"], "about": "Single points, in VASP unless another code is named, on r²SCAN+rVV10 structures that the learned potential PET-MAD searched, at 0 K with static nuclei. One-shot HSE06 is HSE06's energy and levels on r²SCAN+rVV10's orbitals, without self-consistency. It hasn't been checked against measurements. A search with twice the effort, from another seed, found a lower form, by over 0.02 J/m², in 3 of 34 films with an ending or moved ions that keep their phase. The largest gain was 0.09 J/m², or 8% of their mean surface energy. The records give the forms so found, but a film with no such start may have missed as much. With hydrogen on the faces, the levels depend on which of several nearly tied arrangements is lowest. In 33 of our first 94 watered films with several forms, those within 0.1 eV of each other differed by over 0.5 eV in the vacuum's step, and by up to 1.9 eV, or 30% of an ionisation energy."}, {"for": ["2 × (O replaced by 2 F) on each face"], "about": "Single points, in VASP unless another code is named, on r²SCAN+rVV10 structures that the learned potential PET-MAD searched, at 0 K with static nuclei. One-shot HSE06 is HSE06's energy and levels on r²SCAN+rVV10's orbitals, without self-consistency. It hasn't been checked against measurements. A search with twice the effort, from another seed, found a lower form, by over 0.02 J/m², in 3 of 34 films with an ending or moved ions that keep their phase. The largest gain was 0.09 J/m², or 8% of their mean surface energy. The records give the forms so found, but a film with no such start may have missed as much."}], "members": [{"member": "bare", "r²SCAN+rVV10": 55.0}, {"member": "2 × (H2O taken up) on each face", "r²SCAN+rVV10": 96.0}, {"member": "2 × (O replaced by 2 F) on each face", "r²SCAN+rVV10": 101.0}]}]}